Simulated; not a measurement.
{"title": "Diffusion of In through HfC, by C vacancies", "series": ["Guests in HfC, on the C site", "In in conducting carbides, on a non-metal's site"], "method": "Plane-wave PAW DFT in our DFT code, in a neutral periodic cell of the ideal crystal, of fixed size, at 0 K, with no zero-point energy or spin–orbit coupling. The learned potential PET-OMat-S 1.0 proposed starting structures, and gives none of the values. r²SCAN relaxed them with quicker settings: a 2×2×2 k-mesh, a smearing of 0.2 eV, coarser grids, larger cores for a host's late metals, and plane waves that fade out around 390 eV. r²SCAN's energies are single points at those structures, on a 5×5×5 mesh (interpolated from a coarser one) with that cutoff at 390 eV and a search for lower electronic and magnetic states, and are extrapolated from a smearing of 0.1 eV to none. PBEsol, RPBE and optB86b-vdW gave single points on the coarse mesh, with spin only where r²SCAN has moments and with those structures stretched to each one's own lattice, and take r²SCAN's correction for the mesh.", "search": "The potential found 9 forms and tried 60 paths between them. r²SCAN then made 10 relaxations, screened the saddles that could matter by single points, and made 3 climbing-image elastic bands, from bent starts. No saddle's vibrations were calculated. The search allows one vacancy, within 6.0 Å of the guest, and at most one host atom on a wrong site, so it leaves out clusters of vacancies. This is diffusion through the perfect lattice, while in a real film grain boundaries are often much faster.", "definitions": "The migration barrier is the highest saddle of the lowest path found on which the guest can travel without end, over the defect's lowest form. The pair has to travel as a whole, so the vacancy must also get round the guest, or leave it and come back. A binding energy is positive where the two attract. The activation energies are the highest saddle over the lone guest on its site, with and without the cost of making the vacancy, and hold at low temperature while few guests are paired. But where a vacancy costs less than the binding energy, most guests on these sites are paired in equilibrium, so the one with equilibrium vacancies counts from the pair, and equals the migration barrier. Clusters aren't allowed for. A guest that prefers another sort of site has to pay that difference too. A removed host atom goes to a reservoir at either of two limits. Each is where the host meets that pure element (hexagonal close-packed Hf; diamond) or, if that comes first, where the other element's vacancies cost nothing. Each method has its own limits, which are named as in r²SCAN. These are outer bounds, which ignore antisites, the host's other compounds and any that the guest would form. A relaxation volume is by how much the defect would swell a free crystal, and directions are on the conventional cell's three axes.", "known_errors": "Against measurements, the main method's activation energies with equilibrium vacancies, taken at a pure element's chemical potential or midway between the two and not at these records' narrower limits, were 51% off on average (2.25 eV, and at worst 101% too high, for Mo in MoSi₂) for 10 cases in TiC, ZrC, NbC, NiAl, MoSi₂, TiSi₂, CoSi₂ and TiN, and 9 were too high. That misses our mark for the values. The other functionals erred alike. The cell's size and the search's limits explain a part. The rest, which wasn't tested, is probably that real samples are off stoichiometry, and diffuse by clusters of defects or along boundaries. So diffusion in a real film may be many decades faster. The barrier wasn't checked apart from the other terms. In tests, a final mesh 1.6 times as dense moved 9 barriers by 0.01 eV on average (0.4% of their size, and 0.03 eV at most), and 21 vacancies' formation energies by 0.03 eV on average (1.4% of their size, and 0.13 eV at most). Cells of twice the size moved 14 barriers by 0.09 eV on average (3.0% of their size, and 0.39 eV at most), and 12 vacancies' formation energies by 0.07 eV on average (2.3% of their size, and 0.29 eV at most). VASP in our DFT code's place moved 7 barriers by 0.01 eV on average (0.3% of their size, and 0.02 eV at most), and 4 vacancies' formation energies by 0.01 eV on average (0.3% of their size, and 0.02 eV at most). The search can miss a lower path or form. Of 53 routes that a test searched again, twice as hard and with other potentials, 4 ended with a saddle or a resting form over 0.1 eV lower, and 2 with one that much higher, by up to 23% of the barrier. Binding energies are less sure in proportion. The denser mesh moved 7 of them by 0.03 eV on average (9% of their size, and 0.06 eV at most), and the larger cells moved 10 by 0.04 eV (10%, and 0.14 eV at most).", "host": {"name": "HfC", "structure": "rock salt", "space_group": "Fm-3m (225)", "r²SCAN lattice constants, Å": [4.641, 4.641, 4.641], "r²SCAN bulk modulus, GPa": 245, "supercell": "128 sites, at least 13.13 Å from their images", "formation energy, eV per atom": {"r²SCAN": -1.14, "PBEsol": -1.0, "RPBE": -0.97, "optB86b-vdW": -1.05}, "r²SCAN mean Bader charges, e": {"Hf": 2.07, "C": -2.07}, "r²SCAN chemical potentials, in eV from the pure elements'": {"Hf-rich (where C vacancies cost nothing)": {"Hf": -0.84, "C": -1.44}, "C-rich": {"Hf": -2.28, "C": 0.0}}}, "values": {"migration barrier, eV": {"r²SCAN": 3.72, "PBEsol": 3.56, "RPBE": 3.41, "optB86b-vdW": 3.63}, "vacancy's formation energy, eV": {"against pure C": {"r²SCAN": 1.44, "PBEsol": 1.22, "RPBE": 1.12, "optB86b-vdW": 1.42}, "Hf-rich (where C vacancies cost nothing)": {"r²SCAN": 0.0, "PBEsol": 0.0, "RPBE": 0.0, "optB86b-vdW": 0.0}, "C-rich": {"r²SCAN": 1.44, "PBEsol": 1.22, "RPBE": 1.12, "optB86b-vdW": 1.42}}, "activation energy with equilibrium vacancies, eV": {"Hf-rich (where C vacancies cost nothing)": {"r²SCAN": 3.72, "PBEsol": 3.56, "RPBE": 3.41, "optB86b-vdW": 3.63}, "C-rich": {"r²SCAN": 5.07, "PBEsol": 4.68, "RPBE": 4.43, "optB86b-vdW": 4.96}}, "binding energy of the lowest pair, eV": {"r²SCAN": 0.09, "PBEsol": 0.1, "RPBE": 0.1, "optB86b-vdW": 0.09}, "activation energy at a fixed concentration of vacancies, eV": {"r²SCAN": 3.63, "PBEsol": 3.46, "RPBE": 3.31, "optB86b-vdW": 3.54}, "r²SCAN binding energy of a pair 5.68 Å apart, eV": 0.09, "the path's highest hop that moves the guest": {"in which": "the guest moves 3.1 Å", "its top over the lowest pair, eV": {"r²SCAN": 2.21, "PBEsol": 2.39, "RPBE": 2.18, "optB86b-vdW": 2.41}}, "directions": "That barrier is for travel in all three dimensions.", "agreement": "r²SCAN, PBEsol, RPBE and optB86b-vdW put the migration barrier from 3.41 to 3.72 eV, a spread of 8% of r²SCAN's value."}, "rates": {"about": "Each is log₁₀ of a rate in s⁻¹, as ν exp(−E/kT) with that functional's energy. ν is 18 THz, the frequency in a sine-shaped well of the limiting hop's r²SCAN height, length and mass. That leaves out the entropy and the number of equivalent hops, which can add two or more decades, and an error of 0.1 eV is 0.75 decades at 400 °C.", "one pair's passages over the highest saddle": {"100 °C": {"r²SCAN": -37.0, "PBEsol": -34.8, "RPBE": -32.7, "optB86b-vdW": -35.8}, "400 °C": {"r²SCAN": -14.6, "PBEsol": -13.4, "RPBE": -12.2, "optB86b-vdW": -13.9}, "800 °C": {"r²SCAN": -4.2, "PBEsol": -3.4, "RPBE": -2.7, "optB86b-vdW": -3.8}}}, "the lowest form, in r²SCAN": {"form": "The guest is on a site of C, 0.02 Å from its centre. Empty site: C (5.7 Å from the guest).", "guest's nearest atoms' distances, Å": {"Hf": [2.59, 2.59, 2.59, 2.6, 2.6, 2.6], "C": [3.28, 3.28, 3.29, 3.29, 3.29, 3.29, 3.3, 3.3, 3.3, 3.3, 3.3, 3.31]}, "guest's moment, μB": 0.0, "relaxation volume, Å³": 18.9, "atoms around the guest (x y z from it, Å)": "Hf 0.01 0.01 2.59; Hf -2.59 0.00 -0.02; Hf 0.00 -2.59 -0.02; Hf -0.01 2.60 -0.03; Hf 2.60 -0.01 -0.03; Hf 0.00 0.00 -2.60; C -2.33 0.00 2.31; C 0.00 -2.33 2.31; C 2.33 2.32 0.01; C 0.01 2.33 2.33; C 2.33 0.01 2.33; C -2.33 -2.33 -0.02; C -2.33 2.33 -0.02; C 2.33 -2.33 -0.02; C -2.33 0.00 -2.34; C 0.00 -2.33 -2.34; C 0.00 2.33 -2.34; C 2.33 0.00 -2.34"}, "the highest saddle, in r²SCAN": {"on a hop in which": "an atom of C moves 2.09 Å", "that atom's nearest atoms' distances, Å": {"C": [2.03], "Hf": [2.12, 2.16, 2.24], "In": [2.23]}, "guest's nearest atoms' distances, Å": {"C": [2.23], "Hf": [2.58, 2.59, 2.59, 2.61, 2.61, 2.61]}, "guest's Bader charge, e": -0.37, "guest's Bader volume, Å³": 18.1, "guest's moment, μB": 0.0, "relaxation volume, Å³": 24.5, "atoms around the guest (x y z from it, Å)": "C 0.82 -1.54 1.39; Hf -0.02 0.17 2.57; Hf -2.59 0.06 -0.05; Hf 2.59 0.08 -0.10; Hf -0.09 -2.59 -0.26; Hf 0.02 2.61 -0.03; Hf 0.00 0.05 -2.61; C 2.22 -2.21 0.07; C -2.26 0.04 2.29; C -2.32 -2.27 -0.04; C 2.35 0.06 -2.33; C 0.02 2.38 2.31; C -2.32 2.38 -0.04; C -2.33 0.06 -2.38; C 0.00 -2.29 -2.43; C 2.35 2.38 -0.03; C 0.01 2.39 -2.36"}, "path": {"about": "Energies here are r²SCAN's with the quicker settings, over form A, which is the lowest with the final ones. These hops can be repeated without end, and each round advances the guest by 1.64 Å along [1 0 -1] on average.", "forms": {"A": {"energy, eV": 0.0, "form": "The guest is on a site of C, 0.02 Å from its centre. Empty site: C (5.7 Å from the guest)."}, "B": {"energy, eV": 0.06, "form": "The guest is on a site of C, 0.09 Å from its centre. Empty site: C (3.2 Å from the guest)."}, "C": {"energy, eV": 3.1, "form": "The guest is on a site of C, 0.04 Å from its centre. Empty or shared sites: C (3.3 Å from the guest), C (3.3 Å from the guest). An atom of C (2.2 Å from the guest) lies off the sites, 1.5 Å from an atom of C."}}, "hops": [{"from": "B", "to": "C", "in which": "an atom of C moves 2.09 Å", "top, eV": 3.73}, {"from": "C", "to": "B", "in which": "an atom of C moves 2.09 Å", "top, eV": 3.73}, {"from": "B", "to": "B", "in which": "the guest moves 3.1 Å", "top, eV": 2.26}]}, "run_times": ["r²SCAN relaxation of the perfect supercell, in our DFT code (128 atoms): 133 s on 16 vCPUs (AMD EPYC).", "r²SCAN single points at the full cutoff, on the fine mesh with a search for lower electronic states, and on the coarse mesh, in our DFT code, 2 runs (127 to 128 atoms): 614 to 695 s each on 32 vCPUs (AMD EPYC).", "single points in PBEsol, RPBE, optB86b-vdW, in our DFT code, 2 runs (127 to 128 atoms): 283 to 339 s each on 8 vCPUs (AMD EPYC).", "relaxations of a reference crystal or molecule in each functional, in our DFT code, 8 runs (2 to 8 atoms): 4 to 25 s each on 8 vCPUs (AMD EPYC).", "a search for forms and paths with the learned potential PET-OMat-S 1.0, which only proposes structures (127 atoms): 711 s on 8 vCPUs (Intel Xeon).", "a stretch of the search for the lowest path, which is many r²SCAN relaxations and elastic bands, in our DFT code (127 atoms): 95 s on one H100.", "r²SCAN single points at the full cutoff, on the fine mesh with a search for lower electronic states, and on the coarse mesh, in our DFT code, 5 runs (127 to 128 atoms): 35 to 45 s each on one H100.", "single points in PBEsol, RPBE, optB86b-vdW, in our DFT code, 2 runs (127 to 128 atoms): 13 to 40 s each on one H100.", "a search for single sites' forms with the learned potential PET-OMat-S 1.0, which only proposes structures, 2 runs (127 to 128 atoms): 91 to 535 s each on 4 vCPUs (AMD EPYC).", "r²SCAN relaxations of one site, in our DFT code, 2 runs (127 to 128 atoms): 105 to 177 s each on 8 vCPUs (AMD EPYC, AMD EPYC 9755)."]}